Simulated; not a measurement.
{"material": "amorphous Ta₆₇Hf₂₃Zr₁₀ oxide", "family": "optical oxide films and glasses", "design": {"base": "Ta", "second": "Zr", "second_percent": 10, "third": "Hf", "third_percent": 23, "fourth": null, "fourth_percent": 0}, "nominal_atomic_percent": {"Hf": 6.9, "O": 70.01, "Ta": 20.09, "Zr": 3.0}, "method": "One cell of this glass, which learned potentials quenched from the melt and DFT then relaxed. One cell's values scatter about the glass's. Springs kept the hot anions from pairing. So fast a quench leaves more disorder than a real glass has, and the composition may really crystallise or unmix. VASP then calculated the cells in r²SCAN+rVV10 at one k-point, without spin. A cell counts as relaxed if no force is over 0.15 eV/Å. A learned potential proposes how the ions follow a strain or a field, and directions in which it slides are pinned. That can leave one cell's modulus a fifth too high. The moduli are Voigt's averages, an upper bound. Neighbours are counted within 1.32 times the cation's usual distance to its three nearest anions, and their means are over the cations. The mean bond length averages each kind of bond's median. The formation energy is from the elements' crystals and molecules, whose runs had their own cutoff and k-meshes, with no correction. The electrons' responses are plain r²SCAN's. The spectrum is of independent electrons on a finer mesh, with the empty bands raised by HSE06's shift. Tauc's line is fitted where α is 30,000 to 200,000 per cm, and no gap is given where it ends well below the cells' lowest transitions. The index is at 633 nm, from ε∞ in a finite field, with that spectrum's dispersion.", "check_against_measurements": {"summary": "Against measurements on dense films and bulk glasses of oxides and oxynitrides, this method's mean error, and its root-mean-square error in a change, were: density 1% low and 5% (45 cases); Young's modulus 18% low and 21% (29 cases); index 1% high and 3% (34 cases); dielectric constant κ 3% low and 37% (76 cases); Tauc gap 13% low and 23% (31 cases, and 1 with no value). Over amorphous materials of all sorts, they were 1% high and 2% for 50 bond lengths, and 1% high and 13% for 53 coordination numbers. No formation energy or thermal conductivity was compared.", "properties": {"density": {"bar": "met", "least_change_taken_as_resolved": "12%"}, "Young's modulus": {"bar": "missed, with an error in a change of 21% (23% among films), against a bar of 11% and 64% for predicting no change", "least_change_taken_as_resolved": "26%"}, "refractive index": {"bar": "missed, with an error in a change of 4.1% among films, against a bar of 3.5% and 19% for predicting no change", "least_change_taken_as_resolved": "7%"}, "dielectric constant κ": {"bar": "missed, with an error in a change of 37% (45% among films), against a bar of 15% and 90% for predicting no change", "least_change_taken_as_resolved": "57%"}, "Tauc gap": {"bar": "missed, with an error in a change of 23%, against a bar of 9% and 39% for predicting no change", "least_change_taken_as_resolved": "26%"}, "mean bond length": {"bar": "missed, with an error in a change of 2.7% among films, against a bar of 2% and 22% for predicting no change", "least_change_taken_as_resolved": "4%"}, "mean coordination number": {"bar": "missed, with an error in a change of 13% (15% among films), against a bar of 10% and 69% for predicting no change", "least_change_taken_as_resolved": "17%"}}}, "atoms_in_the_cell": {"Hf": 7, "O": 70, "Ta": 20, "Zr": 3}, "density_g_per_cm3": 7.866, "youngs_modulus_gpa": 91.591, "mean_coordination": 5.833, "mean_bond_length_angstrom": 2.013, "formation_energy_ev_per_atom": -3.223, "bulk_modulus_gpa": 72.711, "shear_modulus_gpa": 35.499, "failures": [], "structure_from_the_learned_potential": {"cubic_cell_side_angstrom": 11.044, "positions_angstrom": {"Hf": [[2.883, 5.949, 4.042], [7.47, 7.7, 2.478], [9.398, 5.769, 10.673], [10.757, 4.643, 4.497], [5.906, 4.185, 1.678], [3.526, 5.861, 8.978], [2.48, 8.893, 8.791]], "O": [[3.422, 2.773, 4.928], [2.084, 4.528, 8.426], [9.4, 3.916, 0.293], [6.854, 6.506, 3.836], [10.794, 2.525, 8.01], [10.178, 5.174, 8.801], [5.267, 10.916, 0.848], [4.031, 5.555, 10.872], [1.794, 1.601, 9.546], [6.041, 6.484, 1.311], [2.238, 6.214, 1.907], [0.45, 0.114, 1.504], [6.201, 10.411, 7.992], [0.775, 8.68, 1.986], [3.44, 8.276, 0.512], [7.343, 3.814, 2.937], [0.307, 5.913, 0.029], [7.763, 5.538, 9.318], [4.36, 7.817, 8.208], [6.802, 9.066, 10.27], [9.175, 8.367, 3.56], [8.53, 0.577, 7.054], [9.627, 0.349, 3.847], [4.986, 4.572, 8.078], [4.001, 10.241, 9.522], [1.363, 8.585, 7.136], [7.801, 4.948, 6.924], [3.31, 9.99, 2.505], [0.094, 10.962, 7.43], [1.256, 0.868, 5.253], [2.98, 9.67, 5.069], [9.369, 10.247, 9.384], [6.104, 2.288, 7.065], [0.903, 6.594, 4.587], [0.181, 9.36, 4.687], [6.792, 3.513, 10.875], [5.749, 4.082, 5.246], [2.728, 0.471, 0.554], [8.361, 2.517, 8.956], [0.951, 3.641, 5.857], [8.564, 7.23, 0.741], [7.434, 0.692, 10.542], [8.578, 1.772, 1.755], [1.184, 3.182, 0.829], [4.338, 5.1, 2.681], [1.382, 9.669, 10.288], [8.959, 9.685, 1.173], [5.03, 1.501, 9.529], [5.938, 10.168, 5.619], [9.052, 3.529, 4.901], [9.263, 6.097, 4.551], [6.113, 9.043, 2.852], [9.322, 7.524, 9.345], [7.396, 1.415, 4.695], [10.845, 2.656, 3.55], [10.487, 5.508, 6.532], [2.437, 1.628, 2.727], [10.435, 5.207, 2.498], [3.48, 2.296, 7.427], [3.387, 5.324, 5.886], [4.895, 0.322, 3.717], [7.188, 7.554, 7.401], [3.866, 7.587, 3.247], [2.096, 7.068, 9.319], [10.295, 1.419, 10.408], [4.92, 2.506, 1.734], [2.751, 10.704, 7.489], [5.02, 8.006, 5.503], [1.668, 4.343, 3.486], [9.584, 7.889, 6.653]], "Ta": [[8.91, 6.344, 7.71], [4.142, 0.828, 2.096], [8.627, 8.944, 10.494], [5.822, 10.836, 10.113], [5.743, 8.627, 7.116], [9.894, 0.804, 8.376], [8.4, 2.342, 10.956], [1.0, 1.438, 0.248], [4.316, 3.716, 6.319], [0.432, 4.189, 7.648], [8.902, 2.023, 3.599], [1.455, 10.123, 6.037], [10.348, 7.632, 4.991], [3.357, 1.009, 8.72], [6.822, 0.723, 6.351], [4.647, 9.395, 4.06], [2.083, 9.574, 1.029], [1.701, 2.346, 4.252], [4.15, 6.736, 1.385], [0.885, 4.973, 1.489]], "Zr": [[6.885, 3.867, 8.602], [10.303, 9.921, 2.669], [7.473, 4.893, 4.739]]}}, "structure_relaxed_by_dft": {"cubic_cell_side_angstrom": 10.975, "positions_angstrom": {"Hf": [[2.904, 5.918, 4.024], [7.465, 7.671, 2.517], [9.327, 5.736, 10.625], [10.684, 4.648, 4.399], [5.898, 4.187, 1.66], [3.538, 5.778, 8.923], [2.435, 8.75, 8.696]], "O": [[3.373, 2.675, 4.841], [2.106, 4.432, 8.341], [9.377, 3.897, 0.354], [6.777, 6.494, 3.88], [10.733, 2.543, 7.954], [10.116, 5.125, 8.744], [5.286, 10.849, 0.877], [4.054, 5.508, 10.819], [1.684, 1.594, 9.527], [6.078, 6.414, 1.32], [2.284, 6.24, 1.875], [0.489, 0.037, 1.474], [6.149, 10.325, 7.935], [0.745, 8.552, 1.961], [3.458, 8.247, 0.476], [7.333, 3.807, 2.936], [0.288, 6.035, 0.006], [7.7, 5.521, 9.286], [4.309, 7.687, 8.169], [6.771, 8.971, 10.195], [9.13, 8.306, 3.623], [8.484, 0.557, 7.074], [9.569, 0.374, 3.84], [4.96, 4.498, 8.015], [3.995, 10.104, 9.441], [1.289, 8.474, 7.021], [7.781, 4.894, 6.906], [3.237, 9.962, 2.471], [0.11, 10.95, 7.355], [1.2, 0.819, 5.028], [2.975, 9.668, 5.061], [9.421, 10.196, 9.394], [6.046, 2.236, 7.058], [0.948, 6.547, 4.537], [0.183, 9.282, 4.672], [6.781, 3.488, 10.811], [5.705, 3.967, 5.203], [2.783, 0.453, 0.42], [8.345, 2.487, 8.905], [0.904, 3.597, 5.748], [8.536, 7.208, 0.767], [7.437, 0.648, 10.415], [8.393, 1.712, 1.759], [1.249, 3.343, 0.669], [4.345, 5.092, 2.683], [1.355, 9.531, 10.181], [8.848, 9.629, 1.264], [4.973, 1.473, 9.52], [5.909, 10.051, 5.563], [9.014, 3.518, 4.898], [9.189, 6.074, 4.538], [6.077, 8.994, 2.823], [9.265, 7.489, 9.307], [7.327, 1.402, 4.7], [10.738, 2.676, 3.408], [10.492, 5.641, 6.485], [2.283, 1.707, 2.445], [10.361, 5.269, 2.453], [3.44, 2.182, 7.405], [3.366, 5.219, 5.858], [4.817, 0.357, 3.689], [7.1, 7.453, 7.349], [3.843, 7.582, 3.216], [2.043, 6.931, 9.216], [10.257, 1.468, 10.452], [4.866, 2.529, 1.703], [2.692, 10.6, 7.479], [4.911, 7.917, 5.47], [1.67, 4.34, 3.402], [9.443, 7.926, 6.673]], "Ta": [[8.849, 6.344, 7.685], [4.106, 0.844, 2.038], [8.596, 8.907, 10.485], [5.808, 10.742, 10.057], [5.671, 8.541, 7.064], [9.854, 0.832, 8.381], [8.419, 2.306, 10.92], [1.092, 1.508, 0.383], [4.277, 3.593, 6.285], [0.443, 4.201, 7.566], [8.794, 2.034, 3.591], [1.419, 10.097, 6.012], [10.324, 7.549, 5.081], [3.281, 0.948, 8.772], [6.773, 0.672, 6.354], [4.593, 9.345, 4.023], [2.02, 9.484, 1.001], [1.656, 2.355, 4.121], [4.18, 6.734, 1.374], [0.897, 5.058, 1.432]], "Zr": [[6.85, 3.825, 8.586], [10.248, 9.837, 2.723], [7.408, 4.877, 4.762]]}}, "run_times": ["melt and quench on the learned potential PET-MAD-S 1.6 (with VASP's single points, to correct its pressure), 6 runs (100 atoms): 5,011 to 5,601 s each on 4 vCPUs (AMD EPYC, Intel Xeon).", "r²SCAN+rVV10 relaxation in VASP, 6 runs (100 atoms): 462 to 1,705 s each on 16 vCPUs (AMD EPYC, Intel Xeon).", "r²SCAN response to a field in VASP, 4 runs (100 atoms): 1,477 to 3,371 s each on 16 vCPUs (AMD EPYC, Intel Xeon).", "r²SCAN+rVV10 force constants in VASP, 4 runs (100 atoms): 641 to 1,548 s each on 16 vCPUs (AMD EPYC, Intel Xeon).", "r²SCAN+rVV10 elastic constants in VASP, 6 runs (100 atoms): 552 to 1,549 s each on 16 vCPUs (AMD EPYC, Intel Xeon).", "HSE06 levels in VASP, 4 runs (100 atoms): 129 to 408 s each on 16 vCPUs (AMD EPYC).", "r²SCAN optical spectrum in VASP, 4 runs (100 atoms): 709 to 1,278 s each on 16 vCPUs (AMD EPYC, Intel Xeon)."]}